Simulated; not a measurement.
{"formula": "Zn2V3O8", "space_group": "P6_3mc", "property": "Bader charges", "method": {"name": "r²SCAN+U (U = 1 eV on V), with Bader's analysis of the density", "program": "our DFT code", "known_error": "In our tests on over 100 crystals, our DFT code's and VASP's mean charges of an element differed by 0.01 e in the median, and by about 0.3 e at most, in perchlorates, where our DFT code's match a calculation with all the electrons."}, "notes": ["Sites are numbered by element in the order of the structure's list, and are given only where an element's atoms differ by 0.05 e or more.", "A Bader charge is not an oxidation state: in a salt it's usually smaller, and in an alloy it also counts how the atoms share the space.", "Our own script averages the atoms' charges, and gives any maximum of the density on a bond between two like atoms of a non-metal or metalloid to those atoms.", "The remaining notes are on the crystal's structure and ground state.", "r²SCAN+U can choose the wrong magnetic order, or give one to a crystal that really has none.", "A U can give moments to a compound with one d electron that really has none, as it does the metal SrVO₃, and VO₂, whose ions really pair."], "caution": "The crystal's structure or ground state is in some doubt; see the notes after the results.", "structure": {"cell": {"a": 5.806, "c": 9.385}, "sites": [["Zn", "2b", "1/3", "2/3", 0], ["Zn", "2b", "1/3", "2/3", 0.3998], ["V", "6c", 0.161, 0.839, 0.6813], ["O", "2a", 0, 0, 0.0689], ["O", "2b", "1/3", "2/3", 0.791], ["O", "6c", 0.1632, 0.8368, 0.2792], ["O", "6c", 0.4832, 0.5168, 0.5624]], "relaxed_in": "r²SCAN+U (U = 1 eV on V)", "starting_structure": "a calculated one from the Materials Project"}, "values": {"mean_charges_e": {"Zn": 1.4, "V": 2.19, "O": -1.17}, "charges_of_unlike_sites_e": {"Zn1": 1.37, "Zn2": 1.43, "O1": -1.11, "O2": -1.24, "O3": -1.12, "O4": -1.22}, "mean_basin_volumes_Å3": {"Zn": 9.6, "V": 6.9, "O": 12.2}}, "ground_state": {"method": "r²SCAN+U", "program": "our DFT code", "energy_above_hull_meV_per_atom": 35, "magnetic_order": "ferromagnetic", "kind_of_order_is_decided_in_this_method": false}, "notes_on_the_results": {"notes": ["The remaining notes are on the crystal's structure and ground state.", "Another structure of this formula, one from the Materials Project in space group P31c, lies 7 meV per atom below the crystal.", "The magnetic order is undecided, since the lowest states are too close to rank with confidence."]}, "run_times": {"this_property": ["Our DFT code, r²SCAN+U single point with Bader charges (26 atoms, 196 k-points, spin-polarised): 62 s on 16 vCPUs (AMD EPYC)."]}}